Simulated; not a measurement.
{"formula": "Yb4Mg3H14", "space_group": "P-62m", "property": "spin–orbit splittings at the band edges", "method": {"name": "r²SCAN with spin–orbit coupling", "program": "dft", "known_error": "In our tests on 11 semiconductors with no atom heavier than tellurium, r²SCAN's split-off energies were typically 5% under the measured ones (in Carrier and Wei, arXiv:cond-mat/0403409), while its gaps are usually too narrow, and its spin splittings have had only one test against measurement (Sakano et al., arXiv:1205.3005)."}, "notes": ["The bands, and so the gap, were made self-consistent with spin–orbit coupling, with no atom moved.", "Coordinates of k are in the reciprocal axes of the conventional cell.", "The remaining notes are on the crystal's structure and ground state.", "r²SCAN binds trivalent Yb too weakly, by about 0.6 eV for each Yb atom beyond its usual error, and divalent YbCl₂ by 0.4, in our tests against measurement.", "r²SCAN puts ytterbium's filled 4f states too high, so the real gap may be much wider than r²SCAN's.", "With spin–orbit coupling a gap in r²SCAN is usually too narrow, so it needn't be nearer the real one than the gap without."], "caution": "Some of these results are doubtful; see the notes after them.", "values": {"r²SCAN_gap_without_the_coupling_eV": 0.74, "r²SCAN_gap_with_the_coupling_eV": 0.4, "valence_top_at": "near k = (0.48, 0, 0.5)", "conduction_bottom_at": "near k = (0.39, 0.23, 0.5)", "valence_spin_splitting_meV": 3, "valence_spin_splitting_coefficient_α_eV_Å": 0.05, "conduction_spin_splitting_meV": 0}, "structure": {"cell": {"a": 6.115, "c": 6.712}, "sites": [["Yb", "2c", "1/3", "2/3", 0], ["Yb", "2e", 0, 0, 0.2339], ["Mg", "3g", 0.4383, 0, 0.5], ["H", "2d", "1/3", "2/3", 0.5], ["H", "3f", 0.7367, 0, 0], ["H", "3g", 0.7739, 0, 0.5], ["H", "6i", 0.382, 0, 0.2163]], "relaxed_in": "r²SCAN", "starting_structure": "a calculated one from the Materials Project"}, "ground_state": {"method": "r²SCAN", "program": "dft", "energy_above_hull_meV_per_atom": 14, "magnetic_order": "none"}, "notes_on_the_results": {"notes": ["r²SCAN's gap with the coupling, 0.40 eV, is well under HSE06's, 2.37, which can make the spin splittings many times too large.", "Without the coupling, neither edge is a threefold level that lies clear of the other bands, so no split-off energy is given.", "Spins at the valence edge: the band's two branches lie 2.6 meV apart. The edge lies 0.025 Å⁻¹ from L, where time reversal makes them meet, and under 1 meV higher than the band there. Near L they part by 2αk, with a linear coefficient α of 0.05 eV Å along [2 1 0] and next to nothing across it. The spins keep mostly to one axis, along [0 0 1]. Their component along it makes up 100% of their squared length, with each direction of k weighted by its splitting squared. Rashba's pattern makes up 57% of the spins' squared length, with the same weights.", "Spins at the conduction edge: the band's two branches lie within 1 meV of each other. The edge is a valley away from the k-points at which time reversal makes them meet, so it has no linear coefficient."]}, "run_times": {"this_property": ["r²SCAN+SOC single point with band energies (21 atoms, 100 k-points, with a search for the band edges over many further k-points): 2.6 min on 16 vCPUs (AMD EPYC)."]}}